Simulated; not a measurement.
{"formula": "BaTeO4", "space_group": "P2_1/c", "property": "orbital make-up of the electronic states", "method": {"name": "r²SCAN, with Löwdin's projections of the states", "program": "our DFT code", "known_error": "In our tests on 61 crystals, our DFT code and VASP agreed within 0.05 eV on a centre and 1 point on a share nine times in ten, but another choice of orbitals often changes a share by 10 to 60% of itself, and typically moves a centre by 0.1 eV, or by 0.3 for an early metal's d and 0.7 for a metal's p."}, "notes": ["Our DFT code projects the states on free atoms' orbitals, made orthogonal by Löwdin's method, and our own script averages over energy, so counts and shares are approximate.", "A shell's centre is the mean energy of the middle 80% of its filled states, over all its element's atoms, and its marks are the means around their 10% and 90% points. Its count includes its share of the bonds, so a formally empty shell has one too.", "What a shell has below the lowest energy that is counted, as in the 2s bands of N, O and F, is left out, so its count can be short.", "Energies are from the valence-band top, and states are counted down to −12 eV, or −17 for Ba 5p and Te 5s. A shell may have gaps between its marks, so its centre is a mean and needn't be a level. Weight in a distant band can pull a mark far out, and the centre too.", "The shares of the highest filled and the lowest empty state are means over any states that are degenerate with them. Those within 0.3 eV can differ, since a flatter band nearby can outweigh that state.", "The rest of the states lies in shells that aren't named, such as most elements' outer s, or in no orbital, as between the atoms. At the lowest empty state it is so large that the named shells are a poor description. Most metals' empty p shells aren't projected on, so their neighbours' counts and shares take in part of that weight.", "The empty d shell of Ba is projected on for the shares, and not for the counts.", "The d shell of Ba is wide enough to take in part of the neighbours' states, so its weight in the filled states can be too high.", "These states are calculated without spin–orbit coupling, which would split Ba 5p and Te 5p.", "The remaining notes are on the crystal's structure and ground state.", "The gap in r²SCAN is typically 20 to 30% too narrow, by our tests."], "values": {"filled_shells": {"Ba 5p": {"electrons_per_atom": 5.9, "centre_eV": -10.09, "lower_mark_eV": -10.4, "upper_mark_eV": -8.8}, "Te 5s": {"electrons_per_atom": 0.7, "centre_eV": -9.33, "lower_mark_eV": -10.8, "upper_mark_eV": -7.4}, "Te 5p": {"electrons_per_atom": 1.3, "centre_eV": -5.09, "lower_mark_eV": -7.0, "upper_mark_eV": -3.1}, "O 2p": {"electrons_per_atom": 5.1, "centre_eV": -2.11, "lower_mark_eV": -6.0, "upper_mark_eV": -0.5}}, "shares_within_0.3_eV_of_the_valence_band_top_percent": {"O 2p": 94, "Ba 5d": 2, "the rest": 3}, "shares_within_0.3_eV_of_the_conduction_band_bottom_percent": {"O 2p": 37, "Te 5s": 24, "Ba 5d": 1, "Te 5p": 1, "the rest": 37}, "shares_of_the_highest_filled_state_percent": {"O 2p": 95, "Ba 5d": 1, "the rest": 4}, "shares_of_the_lowest_empty_state_percent": {"O 2p": 33, "Te 5s": 22, "the rest": 44}}, "structure": {"cell": {"a": 5.957, "b": 5.045, "c": 14.485, "beta": 110.81}, "sites": [["Ba", "4e", 0.1523, 0.1885, 0.1619], ["Te", "4e", 0.4163, 0.2492, 0.4329], ["O", "4e", 0.1089, 0.1438, 0.3529], ["O", "4e", 0.286, 0.5687, 0.4744], ["O", "4e", 0.3912, 0.0746, 0.5537], ["O", "4e", 0.4911, 0.1303, 0.827]], "relaxed_in": "r²SCAN", "starting_structure": "a measured one from the Crystallography Open Database"}, "ground_state": {"method": "r²SCAN", "program": "our DFT code", "energy_above_hull_meV_per_atom": 0, "magnetic_order": "none"}, "notes_on_the_results": {"notes": ["The highest energy at which Ba 5p holds most of the states is −9.47 eV, with no empty range between that and the next filled states."]}, "run_times": {"this_property": ["Our DFT code, r²SCAN single point with density of states, 2 runs (24 atoms, 75 k-points, 440-point k-mesh for the density of states): 45 to 54 s each on 16 vCPUs (AMD EPYC).", "Of these, the runs added for the analysis of the shells (methods run: r²SCAN) used 12 vCPU-minutes.", "Of these, the runs added for the analysis of the band edges (methods run: r²SCAN) used 14 vCPU-minutes.", "A calculation may also rest on runs that weren't added for it."]}}